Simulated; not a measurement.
{"formula": "Lu2Ti4O11", "space_group": "C2/c", "property": "point defect", "of": {"defect": "O vacancy", "site": ["O", "8f", 0.1275, 0.2024, 0.9545]}, "method": {"name": "DD-RSH-CAM supercell at one k-point, with the atoms held where r²SCAN left them after a search in PBEsol, and corrected for its size", "program": "Our DFT code for the hybrid's energies, with VASP 6.6.1 for the search and the defect's orbitals, our DFT code for the band gap and the permittivities, and pydefect 0.10.1 for the correction", "known_error": "Seven anion vacancies' levels were 0.2 eV from measured ones on average. Those checks against measurement, and any on this hybrid's levels in the notes, took its energies from VASP, and weren't repeated with our DFT code's, which are used here."}, "notes": ["The remaining notes are on the crystal's structure and ground state.", "In a wide-gap oxide of Ti, V, Nb, Ta, Mo or W, the gap in r²SCAN is typically 0 to 15% below the measured edge of absorption, by our tests."], "caution": "Some of these results are doubtful; see the notes after them.", "values": {"host_band_gap_eV": 6.01, "stable_charges": [2, 1, 0], "further_charges_may_be_stable": true, "transition_levels": [{"charges": "+2/+1", "above_valence_band_eV": 4.5, "below_conduction_band_eV": 1.51}, {"charges": "+1/0", "above_valence_band_eV": 4.74, "below_conduction_band_eV": 1.26}]}, "structure": {"cell": {"a": 13.235, "b": 4.991, "c": 12.79, "beta": 111.08}, "sites": [["Lu", "8f", 0.1883, -0.0021, 0.1156], ["Ti", "8f", 0.0319, 0.4815, 0.4031], ["Ti", "8f", 0.1118, 0.0161, 0.8236], ["O", "4e", 0, 0.6819, 0.25], ["O", "8f", 0.0427, 0.1607, 0.1681], ["O", "8f", 0.0763, 0.3504, 0.5551], ["O", "8f", 0.1275, 0.2024, 0.9545], ["O", "8f", 0.1641, 0.3103, 0.39], ["O", "8f", 0.2202, 0.1539, 0.7885]], "relaxed_in": "r²SCAN", "starting_structure": "a guess, made by putting other elements into another crystal's structure, and relaxing or resizing it with learned potentials"}, "ground_state": {"method": "r²SCAN", "program": "our DFT code", "energy_above_hull_meV_per_atom": 5, "magnetic_order": "none"}, "notes_on_the_results": {"notes": ["Charges from +2 to 0 were calculated, in a supercell of 102 atoms whose images lie 10.0 Å apart. There, at one mean-value k-point, away from Γ, VASP relaxed eight defect structures with PBEsol, and then, with r²SCAN, the best at each charge that the defect held. A relaxation stops, often at its first step in the second functional, once it is predicted to gain under 4 meV more in the first or 8 meV in the second, and that gain is counted. One that runs out of steps may have up to 50 meV left. The size correction (after Kumagai and Oba) uses a static permittivity of 18 to 47 by axis. Of three sites it is on the one that is lowest at a charge of +2, by 0.13 and 0.17 eV in PBEsol. Its other charges were started only there, and on another site its levels may differ. Of the six sites that O has, only three were calculated.", "VASP then ran DD-RSH-CAM on three of the defect's structures and on the perfect cell, with the atoms held. Those are the states that were stable in r²SCAN or might become so, and the hybrid hasn't tested any other charge. The valence-band top is the perfect cell's highest level, moved by r²SCAN's step from its k-point to the true top, and the gap of 6.0 eV is DD-RSH-CAM's by our DFT code. DD-RSH-CAM's share of exact exchange falls from 100% at short range to 20% at long range, which is the inverse of the crystal's electronic permittivity, and is half way between at 0.3 Å. Where a band edge is made of d levels whose shell isn't full, DD-RSH-CAM's gap can be far too wide: by 1 to 3 eV in the monoxides from MnO to NiO (Liu et al., 2020, J. Phys.: Condens. Matter 32, 015502). In our tests it is 0.7 eV too wide in TiO₂, whose shell is empty, and in LiCoO₂, whose cobalt has no moment, it is 6.5 eV where HSE06 gives 4.2. Our DFT code then ran each of VASP's DD-RSH-CAM supercells again, with its own PAW files, starting from VASP's spins, and sought no other spin. The hybrid's energies and forces, the potentials for its size corrections and the perfect cell's levels are all our DFT code's. VASP's runs give only the shapes and heights of the defect's orbitals, which decide whether a state counts, and the atoms' shares of the spin.", "As the Fermi level rises through the gap, the defect's charge goes from +2 to +1, then 0. (+2/+1) lies 4.50 eV above the valence-band top and 1.51 eV below the conduction-band bottom. (+1/0) lies 4.74 eV above the valence-band top and 1.26 eV below the conduction-band bottom. No negative state was found to be stable in the gap.", "Counting from the valence-band top, the study from r²SCAN's energies, in HSE06's gap of 4.8 eV, has (+2/+1) at 3.60 eV; (+1/0) at 3.85 eV. That puts (+2/+1) 1.21 eV and (+1/0) 0.95 eV below HSE06's conduction-band bottom.", "At a charge of +2, its 2 nearest Ti (at first 1.86 to 1.98 Å away) move about 0.25 Å outwards, and its nearest Lu (at first 2.18 Å away) moves about 0.2 Å outwards. At a charge of +1, with one unpaired electron and 77% of the atoms' spin on two Ti, its 2 nearest Ti (at first 1.86 to 1.98 Å away) move about 0.1 Å outwards, and its nearest Lu (at first 2.18 Å away) moves about 0.05 Å outwards. At a charge of 0, its 2 nearest Ti (at first 1.86 to 1.98 Å away) move by under 0.05 Å on average, and its nearest Lu (at first 2.18 Å away) moves by under 0.05 Å on average.", "At a charge of +2, DD-RSH-CAM leaves a force of 0.8 eV/Å, net of any in the perfect cell, on an atom, so that state might gain up to some tenths of an eV by relaxing.", "No run was made at a negative charge, since the search stops where PBEsol shows no level of the defect's own for more electrons, so such a state isn't ruled out."]}, "run_times": {"this_property": ["Our DFT code, r²SCAN DFPT permittivity and Born charges with their ground state (34 atoms, 30 k-points, further k-points of its own for the field's response): 49 s on 16 vCPUs (Intel Xeon).", "Our DFT code, RPA@r²SCAN dielectric matrix at one q-point with its ground state (34 atoms, 3 k-points, 1,644 empty bands, 150 eV screening cutoff): 51 s on 16 vCPUs (AMD EPYC).", "Our DFT code, DD-RSH-CAM single point (34 atoms, 25 k-points): 3.8 min on 16 vCPUs (Intel Xeon).", "Our DFT code, DD-RSH-CAM's screened stand-in single point with band energies (34 atoms, 25 k-points, bands at 5 k-points): 4.0 min on 16 vCPUs (AMD EPYC).", "Our DFT code, r²SCAN single point (34 atoms, 30 k-points): 36 s on 4 vCPUs (Intel Xeon).", "Our DFT code, HSE06 single point with band energies (34 atoms, 25 k-points, bands at 5 k-points): 3.6 min on 16 vCPUs (AMD EPYC).", "Our DFT code, r²SCAN single point with band energies (34 atoms, 54 k-points, bands at 4 k-points): 7 s on 16 vCPUs (AMD EPYC).", "Our DFT code, r²SCAN DFPT Γ-point phonons, permittivity and Born charges with their ground state (34 atoms, 30 k-points, further k-points of its own for the field's response): 2.1 min on 16 vCPUs (AMD EPYC).", "pydefect, finite-size charge corrections, 12 runs: 2 to 4 s each on 4 vCPUs, summing to 28 s.", "Our DFT code, DD-RSH-CAM single point of a supercell, 4 runs (1 k-point): from 7.0 min (101 atoms) to 23 min (101 atoms, spin-polarised) on 4 vCPUs (Intel Xeon), summing to 44 min.", "Its runs, timed or not, include those on the perfect crystal, and the semilocal search for the defect's structures."]}}